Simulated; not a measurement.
{"formula": "KEuCu2Te4", "space_group": "P4mm", "property": "magnetic moments under pressure", "method": {"name": "r²SCAN+rVV10, from cells of slightly less and more volume with the shape and atoms relaxed, at 0 K", "program": "dft", "known_error": "In our tests of r²SCAN on three strongly magnetic metals, the net moment's fall with pressure was within 12% of the measured one in two of them, but three times too small in YFe₂, and in 29 crystals whose d ln m/d ln V was 1 or more, another meta-GGA found no magnetic order in half, and typically differed by a factor of two in the rest."}, "notes": ["The values leave out spin–orbit coupling.", "The remaining notes are on the crystal's structure and ground state.", "r²SCAN puts Eu's filled 4f levels too high, which narrows the gap of a compound of divalent Eu or closes it, and its volume can be 5% too small."], "caution": "Some of these results are doubtful; see the notes after them.", "structure": {"cell": {"a": 4.396, "c": 11.1}, "sites": [["K", "1a", 0, 0, 0], ["Eu", "1b", 0.5, 0.5, 0.4905], ["Cu", "2c", 0.5, 0, 0.7301], ["Te", "1a", 0, 0, 0.5857], ["Te", "1b", 0.5, 0.5, 0.859], ["Te", "2c", 0.5, 0, 0.261]], "relaxed_in": "r²SCAN+rVV10", "starting_structure": "a calculated one from the Materials Project"}, "values": {"log_moment_slope_with_log_volume": 0.03, "hydrostatic_bulk_modulus_GPa": 34.9}, "ground_state": {"method": "r²SCAN+rVV10", "program": "dft", "energy_above_hull_meV_per_atom": 23, "magnetic_order": "ferromagnetic", "kind_of_order_is_decided_in_this_method": false}, "notes_on_the_results": {"notes": ["With 2% less and more volume (steps of 0.02 in ln V), and the shape and atoms relaxed, in the same magnetic order, the pressure changes by +0.73 and −0.67 GPa, which is a bulk modulus of 34.9 GPa. Each 1% of volume changes a by 0.18% and c by 0.64%.", "The integral of the spin density's size, which is 0.90 μB per atom, changes by −0.06% when squeezed and by +0.06% when stretched, so d ln m/d ln V is 0.03. The net moment changes by −0.001 and +0.001 μB per formula unit.", "Its elastic constants didn't settle whether the structure is mechanically stable, and these results are for it with its symmetry kept.", "The remaining notes are on the crystal's structure and ground state.", "The magnetic order is undecided, since the lowest states are too close to rank with confidence.", "r²SCAN+rVV10 can choose the wrong magnetic order in a metal."]}, "run_times": {"this_property": ["r²SCAN+rVV10 relaxation in a fixed cell, 5 runs (8 atoms, 384 k-points, spin-polarised): from 31 s (2 steps) to 88 s (5 steps) on 16 vCPUs (AMD EPYC), summing to 3.9 min."]}}